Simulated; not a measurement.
{"formula": "Sc2O2S", "space_group": "P6_3/mmc", "property": "point defect", "of": {"defect": "O on S's site"}, "method": {"name": "HSE06 supercell at one k-point, with the atoms held where r²SCAN left them after a search in PBEsol, and corrected for its size", "program": "VASP 6.6.1, with our DFT code for the band gap and the permittivities, and pydefect 0.10.1 for the correction", "known_error": "This sort of defect wasn't checked systematically, but donors' levels deeper than 0.1 eV were 0.3 eV from measured ones on average, and anion vacancies' 0.5 eV."}, "notes": ["Charges from +2 to −2 were calculated, in a supercell of 90 atoms whose images lie 10.6 Å apart. There, at one mean-value k-point, away from Γ, VASP relaxed 18 defect structures with PBEsol, and then, with r²SCAN, the best at each charge that the defect held. A relaxation stops, often at its first step in the second functional, once it is predicted to gain under 4 meV more in the first or 8 meV in the second, and that gain is counted. One that runs out of steps may have up to 50 meV left. The size correction (after Kumagai and Oba) uses a static permittivity of 15.2 to 19.6 by axis.", "VASP then ran HSE06 on one of the defect's structures and on the perfect cell, with the atoms held. Those are the states that were stable in r²SCAN or might become so, and the hybrid hasn't tested any other charge. The valence-band top is the perfect cell's highest level, moved by r²SCAN's step from its k-point to the true top, and the gap of 3.2 eV is HSE06's by our DFT code.", "An electron that might trap itself beside it wasn't sought. Only the nearest neighbours are listed, so longer bonds may be left out.", "The remaining notes are on the crystal's structure and ground state.", "The gap in r²SCAN is typically 20 to 30% too narrow, by our tests."], "caution": "Some of these results are doubtful; see the notes after them.", "structure": {"cell": {"a": 3.528, "c": 12.543}, "sites": [["Sc", "4f", "1/3", "2/3", 0.1065], ["O", "4f", "1/3", "2/3", 0.5652], ["S", "2b", 0, 0, 0.25]], "relaxed_in": "r²SCAN", "starting_structure": "a measured one from the Crystallography Open Database"}, "values": {"host_band_gap_eV": 3.18, "stable_charges": [0], "transition_levels": []}, "ground_state": {"method": "r²SCAN", "program": "our DFT code", "energy_above_hull_meV_per_atom": 0, "magnetic_order": "none"}, "notes_on_the_results": {"notes": ["The defect is neutral at every Fermi level, with no level found in the gap. No positive state was found to be stable in the gap. No negative state was found to be stable in the gap.", "Counting from the valence-band top, the study from r²SCAN's energies, in the same gap, has no level in the gap.", "At a charge of 0, it has 3 Sc at 2.12 Å and 3 O at 2.65 Å, where S had 6 Sc at 2.72 Å and 6 O at 3.09 Å (of which 3 Sc are now 3.35 Å away and 3 O are now 3.59 Å away), and lies 0.8 Å off the site.", "HSE06 often makes so wide a gap too narrow, by a few tenths of an eV or, in the widest, by over 2 eV, so levels may lie further from one edge or both than is given, and one just inside the true gap may be missed."]}, "run_times": {"this_property": ["Our DFT code, r²SCAN single point (10 atoms, 98 k-points): 7 s on 4 vCPUs (AMD EPYC).", "Our DFT code, HSE06 single point with band energies (10 atoms, 98 k-points, bands at 1 k-point): 37 s on 16 vCPUs (AMD EPYC).", "Our DFT code, r²SCAN single point with band energies (10 atoms, 192 k-points, bands at 4 k-points): 7 s on 4 vCPUs (AMD EPYC).", "Our DFT code, r²SCAN DFPT Γ-point phonons, permittivity and Born charges with their ground state (10 atoms, 98 k-points, further k-points of its own for the field's response): 21 s on 16 vCPUs (AMD EPYC).", "pydefect, finite-size charge corrections, 20 runs: 2 to 4 s each on 4 vCPUs (AMD EPYC), summing to 48 s.", "Its runs, timed or not, include those on the perfect crystal, and the semilocal search for the defect's structures."]}}